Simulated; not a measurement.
{"conductor": "Ni2Si (δ phase)", "space_group": "Pnma", "grain_boundary": "asymmetric 88° boundary (0 -1 1)/(2 3 -1)", "series": ["Asymmetric high-angle grain boundaries in Ni2Si (δ phase)"], "method_of_the_energies": "Plane-wave PAW DFT in our DFT code, at 0 K, without vibrations or spin–orbit coupling. The periodic cell has 360 atoms, and two boundaries about 16 Å apart, which an inversion makes alike. r²SCAN relaxed its atoms (to 0.015 eV/Å, on a coarser mesh, and without the program's test for saddles) and its third vector. The energies are single points on a mesh of 18 k-points in the whole zone, in a single layer along the normal, with a Gaussian smearing of 0.15 eV extrapolated to none, and with the search for lower electronic states on. Those in PBEsol and RPBE are on r²SCAN's structures, scaled evenly to each method's own bulk volume. The plane waves fade out smoothly around 480 eV in r²SCAN, 450 eV in PBEsol and 450 eV in RPBE. The boundary's energy is the excess over the perfect crystal, strained as each grain is, on the same k-points in the plane, so that much of their error cancels.", "method_of_the_resistance": "Landauer transmission at zero bias between two semi-infinite perfect crystals, from plane-wave PAW DFT in our DFT code, in r²SCAN, PBEsol and LAK (the meta-GGA of Lebeda, Aschebrock and Kümmel), all on one structure. The junction's potential comes from a slab of 509 atoms, with about 15 Å or more of each crystal, k-points that span 38 Å or more, a Gaussian smearing of 0.1 eV and no search for lower electronic states. Each crystal's potential comes from a bulk run of its own. The plane waves fade out smoothly around 480 eV in r²SCAN, 360 eV in PBEsol and 570 eV in LAK. The conductance per area, G, is averaged over the electrons' energies at 300 K, with the atoms at rest, and is summed over 42 inequivalent k-points in r²SCAN, on a fixed mesh of 10×8. With G₁ and G₂ the perfect crystals' ballistic conductances, the specific resistance is 1/G − (1/G₁ + 1/G₂)/2, a formula that takes the arriving electrons' directions to be randomised. 1 fΩ m² is 10⁻¹⁵ Ω m². The junction is one boundary of the periodic cell, cut midway to the next on each side, and not relaxed again. The program's second, refined self-consistent run was left out.", "structure_found_by": "Learned potentials only proposed the structures. 4 independent searches, and one more from their best, made 7,607 trials on the learned PET-MAD-XS, many with annealing, that varied the grains' slide and the boundary's number of atoms, and exchanged unlike atoms, at the crystal's own composition. The learned PET-MAD ranked the best, and another learned potential annealed the lowest again. r²SCAN relaxed 15 candidates, and this is the lowest that ended soundly, as the relaxation's mesh ranked them. No larger repeat was tried, and the search kept the boundary to a layer about 10 Å thick.", "tests": "These tests began from our usual meshes, which have a single layer of k-points along the normal. We tested one randomly drawn high-angle boundary in each of nine conductors, in r²SCAN. Grains about 1.7 times as thick changed the energy by at most 3%. Outside MoSi2, they changed the resistance by 4% in Cu and by under 2% in the rest. In six, 18 Å of each crystal in place of 11, and a finer sum over k-points, each changed the resistance by under 1%. MoSi2's changed by 7% with a longer slab and by 2% with a finer sum. Searches twice as long, from other seeds, changed the energy by at most 1.9% for eight boundaries in elemental metals and eight in compounds, but two of their resistances by 5 and 9%. For one boundary each in CoAl, RhAl, IrAl, NiSi and NiSi2, 22 Å of each crystal in place of 15 changed the resistance by at most 0.4%, though a crystal's potential had strayed by up to 0.5 eV. On 15 ordered grain boundaries in 11 conductors, 25 Å of each crystal in the slab changed the resistance by at most 0.5%. As a second code, SIESTA with TBtrans repeated 21 of our smaller general boundaries and faults in PBEsol, on the same structures and by the same formula. Of those, 9 had guests, and all were drawn at random. Our DFT code's whole resistance differed from SIESTA's by a median 0.9%, and by at most 19%.", "lab_check": "We found no usable measurement of the resistance of a boundary or fault in such a compound. On elemental metals' clean boundaries this method missed its lab check, as in earlier studies, since real polycrystals resisted up to several times as much. These energies haven't been compared with measurements.", "geometry": {"chosen": "At random, from the boundaries with unlike planes on the two sides that fit a small periodic cell, are turned by over 15° and lie over 10° from a symmetric one. It stands for a general boundary, but isn't a draw from a real film's.", "lower grain": {"plane": "(0 -1 1)", "along_x": "[1 -1 -1]"}, "upper grain": {"plane": "(2 3 -1)", "along_x": "[1 -1 -1]"}, "disorientation_deg": 88, "that_smallest_equivalent_rotation's_axis_from_the_boundary's_normal_deg": 33, "largest_strain_of_either_grain_in_the_plane_percent": 0.23, "r²SCAN_lattice_constants_A": [4.932, 3.698, 7.009]}, "energy_J_m2": {"r²SCAN": 0.63, "PBEsol": 0.62, "RPBE": 0.54}, "resistance": {"r²SCAN": {"specific_resistance_fOhm_m2": 1.73, "conductance_per_fOhm_m2": 0.3055, "perfect_crystal's_ballistic_conductance_per_fOhm_m2": {"lower grain": 0.633, "upper grain": 0.662}, "percent_of_channels_reflected": {"lower grain": 51.8, "upper grain": 53.8}, "percent_that_must_reflect_for_want_of_a_channel_at_the_same_wavevector_of_this_cell": {"lower grain": 4.0, "upper grain": 8.0}, "change_in_the_resistance_on_every_other_k_point_percent": -0.7}, "PBEsol": {"specific_resistance_fOhm_m2": 1.68, "conductance_per_fOhm_m2": 0.3121, "perfect_crystal's_ballistic_conductance_per_fOhm_m2": {"lower grain": 0.641, "upper grain": 0.669}, "percent_of_channels_reflected": {"lower grain": 51.3, "upper grain": 53.3}, "percent_that_must_reflect_for_want_of_a_channel_at_the_same_wavevector_of_this_cell": {"lower grain": 4.0, "upper grain": 8.0}, "change_in_the_resistance_on_every_other_k_point_percent": -1.1}, "LAK": {"specific_resistance_fOhm_m2": 1.83, "conductance_per_fOhm_m2": 0.2927, "perfect_crystal's_ballistic_conductance_per_fOhm_m2": {"lower grain": 0.618, "upper grain": 0.646}, "percent_of_channels_reflected": {"lower grain": 52.7, "upper grain": 54.7}, "percent_that_must_reflect_for_want_of_a_channel_at_the_same_wavevector_of_this_cell": {"lower grain": 5.0, "upper grain": 9.0}, "change_in_the_resistance_on_every_other_k_point_percent": -0.8}}, "its_range_across_methods_as_percent_of_their_mean": 9.0, "resistivity_that_one_such_boundary_across_a_line_every_10_nm_would_add_uOhm_cm": {"r²SCAN": 17.3, "PBEsol": 16.8, "LAK": 18.3}, "resistance_over_that_of_a_wall_that_scatters_every_electron_at_random": {"r²SCAN": 1.1, "PBEsol": 1.1, "LAK": 1.2}, "copper_by_the_same_methods": {"of": "the mean of six asymmetric high-angle grain boundaries", "specific_resistance_fOhm_m2": {"r²SCAN": 0.185, "PBEsol": 0.184, "LAK": 0.19}, "this_one's_over_that": {"r²SCAN": 9.4, "PBEsol": 9.1, "LAK": 9.6}}, "another_form_of_this_boundary": {"about": "In r²SCAN, the highest form on which one of the searches ended, as the relaxation's mesh ranked them.", "energy_J_m2": 0.64, "specific_resistance_fOhm_m2": 1.73}, "the_boundary": {"about": "In r²SCAN, against the perfect crystal with as many atoms. An atom is disturbed if its dozen or so nearest neighbours lie, as a root mean square, over 0.23 Å from their places on either side, where one of the wrong element counts as missing.", "repeat's_area_A2": 117.3, "excess_volume_A3_per_A2": 0.1, "disturbed_atoms_per_nm2": 40.1, "thickness_of_their_layer_A": 5.6, "change_in_pairs_within_2.47_A_per_nm2": {"Si–Si": 0.0, "Si–Ni": 6.8, "Ni–Ni": 7.7}, "shortest_distances_A": {"Si–Si": {"here": 2.47, "in_the_bulk": 3.11}, "Si–Ni": {"here": 2.22, "in_the_bulk": 2.29}, "Ni–Ni": {"here": 2.41, "in_the_bulk": 2.54}}, "roomiest_hole's_distance_to_its_atoms_A": {"here": 1.8, "in_the_bulk": 1.67}}, "structure": {"repeat_in_the_plane_A": [[9.3336, 0.0, 0.0], [-1.4648, 12.567, 0.0]], "lower_crystal": {"fills_the_heights_below_A": -0.0, "vectors_A": [[2.6229, 4.189, 0.0], [-6.7107, 4.189, 0.0], [1.4601, -0.9121, 3.2702]], "atoms_A": [["Si", 3.729, 8.099, -0.444], ["Si", -2.57, 8.657, 0.444], ["Si", 0.992, 6.894, 0.444], ["Si", 0.166, 9.862, -0.444], ["Ni", 0.6, 11.033, 1.781], ["Ni", 0.558, 5.723, -1.781], ["Ni", -0.247, 8.648, 1.49], ["Ni", 1.405, 8.108, -1.49], ["Ni", 2.123, 9.333, 0.621], ["Ni", -0.965, 7.423, -0.621], ["Ni", 2.806, 5.995, -0.622], ["Ni", -1.648, 10.761, 0.622]]}, "atoms_between_A": [["Si", 4.149, 4.469, 0.438], ["Si", 1.517, 0.275, 0.442], ["Si", 0.983, 6.891, 0.443], ["Si", 6.76, 8.657, 0.444], ["Si", 3.613, 11.087, 0.444], ["Si", 7.712, 2.7, 0.451], ["Ni", 2.121, 9.346, 0.614], ["Ni", 2.441, 2.377, 0.617], ["Ni", 5.067, 6.575, 0.619], ["Ni", 7.675, 10.758, 0.622], ["Ni", -0.494, 5.137, 0.627], ["Ni", 6.215, 0.961, 0.627], ["Ni", -0.247, 8.648, 1.481], ["Ni", 4.636, 9.01, 1.487], ["Ni", 3.837, 0.271, 1.487], ["Ni", 6.476, 4.455, 1.487], ["Ni", 8.732, 0.627, 1.488], ["Ni", 2.023, 4.808, 1.49], ["Ni", 2.856, 7.208, 1.768], ["Ni", 7.326, 6.845, 1.769], ["Ni", 0.588, 11.034, 1.784], ["Ni", 4.683, 2.656, 1.787], ["Ni", 5.481, 11.398, 1.794], ["Ni", 0.255, 3.001, 1.793], ["Ni", 4.279, 5.098, 2.625], ["Ni", 0.483, 6.503, 2.646], ["Ni", 3.106, 10.71, 2.648], ["Ni", 1.634, 0.891, 2.649], ["Ni", 6.88, 9.26, 2.653], ["Ni", 7.22, 2.33, 2.666], ["Si", 1.619, 8.971, 2.818], ["Si", 5.208, 7.2, 2.822], ["Si", 7.782, 11.369, 2.827], ["Si", 2.542, 2.978, 2.829], ["Si", 8.351, 4.746, 2.833], ["Si", 5.714, 0.59, 2.837], ["Si", 2.45, 5.979, 3.684], ["Si", 5.606, 3.57, 3.71], ["Si", 5.054, 10.165, 3.712], ["Si", 8.225, 7.75, 3.729], ["Si", 1.483, 11.92, 3.729], ["Si", -0.146, 1.832, 3.76], ["Ni", 6.549, 5.659, 3.867], ["Ni", 3.578, 8.416, 3.875], ["Ni", 3.869, 1.449, 3.883], ["Ni", -0.198, 9.863, 3.891], ["Ni", 7.682, 0.078, 3.899], ["Ni", 0.961, 4.224, 3.92], ["Ni", 3.475, 3.898, 4.697], ["Ni", 1.199, 7.753, 4.735], ["Ni", -0.671, 12.3, 4.744], ["Ni", 3.814, 11.942, 4.752], ["Ni", 6.121, 8.065, 4.776], ["Ni", 7.914, 3.579, 4.785], ["Ni", 4.35, 6.246, 4.966], ["Ni", 6.899, 10.46, 5.021], ["Ni", 6.147, 1.747, 5.046], ["Ni", 2.082, 10.104, 5.055], ["Ni", -0.559, 5.965, 5.106], ["Ni", 1.704, 2.061, 5.188], ["Ni", 1.995, 5.662, 5.881], ["Ni", 4.507, 9.797, 5.904], ["Ni", -0.962, 8.504, 5.93], ["Ni", 1.56, 12.452, 5.944], ["Ni", 5.68, 4.082, 5.947], ["Ni", 8.651, 1.442, 5.954], ["Si", 4.007, 2.091, 6.061], ["Si", 0.025, 10.571, 6.062], ["Si", 6.635, 6.141, 6.072], ["Si", 3.074, 8.026, 6.075], ["Si", 5.701, 12.252, 6.097], ["Si", 0.498, 3.87, 6.127], ["Si", 0.433, 6.963, 6.963], ["Si", 4.022, 5.243, 7.025], ["Si", 6.358, 9.282, 7.044], ["Ni", 5.052, 7.402, 7.068], ["Ni", 2.561, 3.548, 7.074], ["Si", 7.014, 2.606, 7.074], ["Ni", 5.303, 0.585, 7.11], ["Si", 2.864, 10.927, 7.112], ["Si", 1.086, 0.638, 7.138], ["Ni", 7.987, 4.662, 7.189], ["Ni", 7.516, 11.365, 7.238], ["Ni", 1.324, 9.079, 7.28], ["Ni", 7.514, 7.276, 7.843], ["Ni", 2.62, 6.954, 7.979], ["Ni", 3.038, 1.302, 8.005], ["Ni", 5.037, 11.169, 8.009], ["Ni", 0.225, 2.599, 8.034], ["Ni", 4.873, 3.018, 8.131], ["Ni", 0.961, 5.109, 8.221], ["Ni", 0.486, 11.336, 8.244], ["Ni", 7.757, 0.792, 8.261], ["Si", -0.762, 9.304, 8.289], ["Ni", 3.865, 9.048, 8.399], ["Ni", 5.942, 5.32, 8.484], ["Ni", 2.765, 11.989, 9.088], ["Si", 2.199, 3.112, 9.242], ["Ni", 3.539, 5.046, 9.244], ["Si", 8.256, 5.637, 9.258], ["Ni", 0.413, 7.491, 9.279], ["Si", 5.733, 1.121, 9.296], ["Ni", 7.144, 3.092, 9.313], ["Ni", 6.503, 9.806, 9.348], ["Si", 5.001, 7.178, 9.349], ["Si", 7.673, 11.85, 9.417], ["Ni", 1.865, 9.654, 9.643], ["Ni", 1.456, 0.817, 9.753], ["Si", 4.113, 10.416, 10.191], ["Ni", 0.077, 3.858, 10.194], ["Ni", 7.249, 7.605, 10.31], ["Si", 5.119, 3.804, 10.33], ["Si", 1.643, 5.583, 10.377], ["Ni", 2.883, 7.504, 10.39], ["Ni", 5.606, 12.111, 10.395], ["Ni", 3.795, 1.803, 10.402], ["Ni", -0.509, 9.788, 10.455], ["Si", 1.075, 11.55, 10.601], ["Ni", 8.624, 1.483, 10.644], ["Ni", 6.894, 5.079, 10.919], ["Ni", 5.058, 8.557, 11.141], ["Si", 0.99, 8.338, 11.438], ["Ni", 6.165, 1.773, 11.439], ["Si", 1.405, 2.324, 11.445], ["Ni", 3.02, 3.975, 11.481], ["Ni", 4.63, 6.012, 11.486], ["Ni", -0.251, 6.283, 11.486], ["Ni", 3.223, 12.208, 11.499], ["Si", 6.91, 9.761, 11.635], ["Ni", -1.265, 11.89, 11.658], ["Si", 7.876, 3.269, 11.814], ["Ni", 2.851, 9.618, 11.959], ["Ni", 2.408, 0.477, 12.282], ["Si", 6.729, 6.838, 12.362], ["Si", 7.627, 0.328, 12.507], ["Ni", 2.097, 6.213, 12.524], ["Ni", 5.059, 10.807, 12.551], ["Ni", 0.597, 4.156, 12.61], ["Ni", 5.425, 3.836, 12.677], ["Si", 4.254, 1.763, 12.687], ["Ni", -0.932, 8.394, 12.694], ["Ni", 0.603, 10.499, 12.703], ["Si", 3.768, 7.721, 12.829], ["Ni", 0.142, 1.536, 13.114], ["Ni", 7.661, 4.96, 13.356], ["Si", 2.69, 11.3, 13.502], ["Ni", 5.851, 8.609, 13.582], ["Si", 3.553, 4.803, 13.587], ["Ni", 2.398, 2.735, 13.673], ["Ni", 7.397, 10.618, 13.711], ["Ni", 1.404, 8.311, 13.759], ["Ni", 5.739, 0.358, 13.763], ["Si", 0.156, 6.277, 13.782], ["Ni", 7.244, 2.429, 13.872], ["Si", -0.336, 12.213, 13.984], ["Ni", 5.387, 6.093, 14.033], ["Ni", 3.606, 9.409, 14.423], ["Si", 0.062, 3.235, 14.629], ["Ni", 3.227, 0.528, 14.682], ["Si", -0.467, 9.225, 14.76], ["Ni", 7.59, 7.195, 14.775], ["Ni", 4.749, 2.568, 14.778], ["Ni", 8.096, 0.201, 14.842], ["Ni", 1.64, 4.865, 14.854], ["Si", 5.407, 10.749, 14.857], ["Ni", 3.159, 6.906, 14.922], ["Si", 6.308, 4.214, 15.025], ["Ni", 1.328, 10.571, 15.181], ["Ni", 0.978, 1.334, 15.545], ["Si", 5.283, 7.74, 15.646], ["Ni", 8.442, 5.006, 15.773], ["Si", 6.236, 1.172, 15.838], ["Ni", 3.523, 11.693, 15.857], ["Ni", 0.646, 7.068, 15.866], ["Ni", 4.013, 4.718, 15.9], ["Ni", 6.893, 9.345, 15.938], ["Si", 2.78, 2.677, 15.964], ["Ni", -0.923, 11.392, 16.061], ["Si", 2.255, 8.677, 16.127], ["Ni", 8.058, 2.47, 16.298]], "upper_crystal": {"fills_the_heights_above_A": 16.445, "vectors_A": [[-9.3336, 0.0, 0.0], [1.4648, -12.567, 0.0], [-4.0884, 4.4962, 1.0894]], "atoms_A": [["Si", -0.366, 0.605, 17.224], ["Si", -6.667, -0.333, 16.755], ["Si", -3.102, 1.17, 15.838], ["Si", -3.931, -0.899, 18.141], ["Ni", -3.492, -3.055, 16.849], ["Ni", -3.541, 3.326, 17.13], ["Ni", -4.34, -0.871, 15.856], ["Ni", -2.693, 1.142, 18.123], ["Ni", -1.972, -1.002, 16.956], ["Ni", -5.061, 1.273, 17.023], ["Ni", -1.29, 2.493, 16.28], ["Ni", -5.743, -2.222, 17.698]]}}, "run_times": ["r²SCAN relaxation of the bulk, in our DFT code (12 atoms): 9 s on one H100.", "r²SCAN relaxation of the two strained crystals, in our DFT code (12 atoms): 43 s on one H100.", "search for the boundary's low forms, on the learned potentials PET-MAD-XS and PET-MAD, 5 runs: 8,311 to 8,372 s each on 32 vCPUs (AMD EPYC).", "anneals by molecular dynamics, and relaxations with a learned potential, and not DFT, 3 runs (336 to 360 atoms): 676 to 822 s each on one shared H100.", "r²SCAN relaxation of a form of the boundary, in our DFT code, 15 runs (336 to 360 atoms): 16 to 33 s each on one H100.", "r²SCAN single points of the grains' perfect crystals, in our DFT code, 2 runs (12 atoms): 13 to 19 s each on one H100.", "r²SCAN single point of the bicrystal, in our DFT code, 2 runs (336 to 360 atoms): 90 to 97 s each on one H100.", "PBEsol relaxation of the bulk, in our DFT code (12 atoms): 12 s on one H100.", "PBEsol single point of the bicrystal, in our DFT code (360 atoms): 52 s on one H100.", "PBEsol single points of the grains' perfect crystals, in our DFT code (12 atoms): 14 s on one H100.", "RPBE relaxation of the bulk, in our DFT code (12 atoms): 13 s on one H100.", "RPBE single point of the bicrystal, in our DFT code (360 atoms): 53 s on one H100.", "RPBE single points of the grains' perfect crystals, in our DFT code (12 atoms): 14 s on one H100.", "r²SCAN transmission in our DFT code, 2 runs (497 to 509 atoms): 386 to 389 s each on one H100.", "PBEsol transmission in our DFT code (509 atoms): 314 s on one H100.", "LAK transmission in our DFT code (509 atoms): 492 s on one H100."]}